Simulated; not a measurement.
{"formula": "RhSn2", "space_group": "Cmce", "property": "orbital make-up of the electronic states", "method": {"name": "r²SCAN, with Löwdin's projections of the states", "program": "our DFT code", "known_error": "In our tests on 61 crystals, our DFT code and VASP agreed within 0.05 eV on a centre and 1 point on a share nine times in ten, but another choice of orbitals often changes a share by 10 to 60% of itself, and typically moves a centre by 0.1 eV, or by 0.3 for an early metal's d and 0.7 for a metal's p."}, "notes": ["Our DFT code projects the states on free atoms' orbitals, made orthogonal by Löwdin's method, and our own script averages over energy, so counts and shares are approximate.", "A shell's centre is the mean energy of the middle 80% of its filled states, over all its element's atoms, and its marks are the means around their 10% and 90% points. Its count includes its share of the bonds, so a formally empty shell has one too.", "Energies are from the Fermi level, and states are counted down to −12 eV, or −17 for Sn 5s and Sn 5p. A shell may have gaps between its marks, so its centre is a mean and needn't be a level. Weight in a distant band can pull a mark far out, and the centre too.", "Densities of states are of both spins, and are converged to about 5%, except beside narrow peaks and in dips. Those at the Fermi level are averaged over about 0.1 eV, so beside a steep edge they take in its tail.", "The rest of the states lies in shells that aren't named, such as most elements' outer s, or in no orbital, as between the atoms. Most metals' empty p shells aren't projected on, so their neighbours' counts and shares take in part of that weight.", "These states are calculated without spin–orbit coupling, which would split Sn 5p."], "values": {"filled_shells": {"Rh 4d": {"electrons_per_atom": 8.5, "centre_eV": -2.57, "lower_mark_eV": -4.7, "upper_mark_eV": -1.0}, "Sn 5s": {"electrons_per_atom": 1.4, "centre_eV": -7.51, "lower_mark_eV": -10.1, "upper_mark_eV": -2.5}, "Sn 5p": {"electrons_per_atom": 2.5, "centre_eV": -3.54, "lower_mark_eV": -8.1, "upper_mark_eV": -0.7}}, "states_at_the_fermi_level_per_eV_per_atom": 0.29, "mean_states_per_eV_per_atom_in_ranges_from_the_fermi_level": {"−1.5 to 0 eV": 0.64, "−0.3 to 0 eV": 0.39, "0 to 0.3 eV": 0.26, "0 to 1.5 eV": 0.29}, "shares_at_the_fermi_level_percent": {"Sn 5p": 46, "Rh 4d": 37, "Sn 5s": 12, "the rest": 5}, "states_at_the_fermi_level_per_eV_per_atom_of_its_element": {"Rh 4d": 0.33, "Sn 5s": 0.052, "Sn 5p": 0.2}}, "structure": {"cell": {"a": 12.292, "b": 6.325, "c": 6.328}, "sites": [["Rh", "8d", 0.118, 0, 0], ["Sn", "8e", 0.25, 0.247, 0.25], ["Sn", "8f", 0, 0.1636, 0.6634]], "relaxed_in": "r²SCAN", "starting_structure": "a calculated one from the Materials Project"}, "ground_state": {"method": "r²SCAN", "program": "our DFT code", "energy_above_hull_meV_per_atom": 0, "magnetic_order": "none"}, "notes_on_the_results": {"notes": ["Within 1.5 eV of the Fermi level the density of states, per eV and atom and averaged over about 0.1 eV, is highest (0.86) at the lower end of that range. Within 1.5 eV of the Fermi level it is lowest (0.19) at +0.50 eV."]}, "run_times": {"this_property": ["Our DFT code, r²SCAN single point with density of states (12 atoms, 294 k-points, 1,584-point k-mesh for the density of states): 32 s on 16 vCPUs (AMD EPYC)."]}}